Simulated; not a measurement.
{"formula": "Nd2MgIrO6", "space_group": "P2_1/c", "property": "phonon spectrum", "method": {"name": "harmonic phonons by finite displacements in r²SCAN", "program": "Our DFT code for the forces and phonopy 4.13 for the interpolation, with our own scripts for the force constants and sums", "known_error": "In our tests of r²SCAN on magnetic insulators, mostly with a U, the highest optical frequency at Γ, without any longitudinal shift, was typically 1% from the measured one and at worst 35% (17 crystals), and the entropy, which lacks the spins' part, up to 22% too low (4)."}, "notes": ["The force constants are from frozen waves at 8 distinct wavevectors, on a superlattice that is at least 10 Å across.", "The LO–TO splitting is from Born charges and ε∞ found by perturbation theory in our DFT code with PBEsol+U, on the crystal as relaxed in PBEsol+U, with a U of 2.5 eV on Ir, so the longitudinal modes and the highest frequency are less sure than the rest.", "The sums over the modes are given whether or not the crystal survives to each temperature, and leave out anharmonicity, thermal expansion and the spins' part.", "The sums also lack the part of the 4f electrons that are held in the core.", "An instability between the calculated wavevectors could be missed, as could a weak one to a uniform strain.", "The Debye temperature is that of a Debye spectrum with the same mean frequency, and can lie far from the usual one, which rests on the sound waves.", "The dispersion's lines are in the reciprocal axes of the conventional cell, and run from Γ up to the wave that doubles the primitive cell. A point with * is interpolated, which is least sure for the lowest branches, and can make a real mode imaginary. At ζ = 0 the longitudinal modes have their shift for that direction.", "Wavevectors q are in the reciprocal axes of the conventional cell.", "Our tests of these vibrations against measurement had no crystal with a partly filled 4f shell in the core.", "The values leave out spin–orbit coupling.", "The remaining notes are on the crystal's structure and ground state.", "Nd is calculated as trivalent, with its 4f electrons held in the core, so their moment and levels are left out. Its PAW file is pslibrary's, regenerated with an added f projector that was set by agreement with VASP.", "The ground state's values with spin–orbit coupling are our DFT code's without it, plus the changes that VASP finds in r²SCAN, since our DFT code can't add it with our PAW files that hold 4f electrons in the core.", "The magnetic orders were compared without spin–orbit coupling, which is strong on Ir, and can change which is lowest.", "r²SCAN can choose the wrong magnetic order, or give one to a crystal that really has none."], "caution": "The crystal's structure or ground state is in some doubt; see the notes after the results.", "structure": {"cell": {"a": 5.465, "b": 5.721, "c": 9.516, "beta": 125.29}, "sites": [["Nd", "4e", 0.2665, 0.0611, 0.7483], ["Mg", "2a", 0, 0, 0], ["Ir", "2d", 0.5, 0, 0.5], ["O", "4e", 0.1592, 0.0251, 0.2527], ["O", "4e", 0.2504, 0.7052, 0.0511], ["O", "4e", 0.3548, 0.2088, 0.0485]], "relaxed_in": "r²SCAN", "starting_structure": "a calculated one from the Materials Project"}, "values": {"has_imaginary_modes": false, "highest_frequency_cm-1": 693, "optical_frequencies_at_gamma_cm-1": [81, 97, 100, 118, 123, 138, 141, 142, 145, 147, 147, 154, 158, 160, 168, 224, 238, 261, 271, 276, 294, 297, 302, 308, 313, 318, 330, 333, 334, 350, 354, 354, 378, 380, 389, 395, 400, 409, 409, 410, 429, 429, 455, 456, 479, 554, 560, 564, 570, 571, 579, 593, 595, 609, 614, 664, 693], "frequencies_at_zone_boundary_cm-1": {"q = (0, 0, 1/2)": [55, 55, 67, 67, 107, 107, 115, 115, 125, 125, 144, 144, 149, 149, 155, 155, 176, 176, 232, 232, 251, 251, 291, 291, 300, 300, 304, 304, 326, 326, 343, 343, 349, 349, 373, 373, 388, 388, 398, 398, 406, 406, 428, 428, 454, 454, 470, 470, 556, 556, 569, 569, 574, 574, 586, 586, 645, 645, 678, 678], "q = (1/2, 1/2, 0)": [68, 68, 85, 85, 97, 97, 101, 101, 124, 124, 132, 132, 152, 152, 161, 161, 174, 174, 206, 206, 228, 228, 277, 277, 298, 298, 314, 314, 330, 330, 337, 337, 357, 357, 371, 371, 386, 386, 405, 405, 407, 407, 422, 422, 448, 448, 481, 481, 563, 563, 579, 579, 584, 584, 591, 591, 641, 641, 668, 668], "q = (1/2, 1/2, 1/2)": [70, 70, 82, 82, 102, 102, 105, 105, 120, 120, 141, 141, 150, 150, 152, 152, 164, 164, 210, 210, 235, 235, 289, 289, 297, 297, 306, 306, 322, 322, 355, 355, 359, 359, 362, 362, 381, 381, 401, 401, 409, 409, 427, 427, 463, 463, 466, 466, 565, 565, 586, 586, 587, 587, 599, 599, 606, 606, 674, 674], "q = (1/2, 0, 1/2)": [75, 75, 84, 84, 93, 93, 115, 115, 121, 121, 139, 139, 148, 148, 160, 160, 174, 174, 214, 214, 250, 250, 271, 271, 297, 297, 310, 310, 328, 328, 339, 339, 364, 364, 374, 374, 378, 378, 388, 388, 407, 407, 430, 430, 463, 463, 477, 477, 531, 531, 581, 581, 600, 600, 610, 610, 622, 622, 678, 678], "q = (0, 1/2, 1/2)": [81, 81, 85, 85, 96, 96, 103, 103, 132, 132, 134, 134, 154, 154, 166, 166, 173, 173, 213, 213, 247, 247, 272, 272, 295, 295, 305, 305, 327, 327, 343, 343, 350, 350, 374, 374, 385, 385, 399, 399, 403, 403, 428, 428, 467, 467, 476, 476, 529, 529, 540, 540, 598, 598, 613, 613, 649, 649, 677, 677], "q = (0, 1/2, 0)": [81, 81, 84, 84, 106, 106, 118, 118, 123, 123, 128, 128, 138, 138, 164, 164, 167, 167, 222, 222, 248, 248, 280, 280, 294, 294, 306, 306, 321, 321, 332, 332, 358, 358, 374, 374, 385, 385, 403, 403, 405, 405, 428, 428, 458, 458, 476, 476, 531, 531, 569, 569, 599, 599, 613, 613, 619, 619, 681, 681], "q = (1/2, 0, 0)": [82, 88, 88, 97, 99, 101, 105, 105, 118, 120, 121, 133, 153, 157, 168, 170, 174, 181, 204, 212, 229, 269, 281, 286, 289, 297, 304, 309, 312, 313, 341, 352, 360, 363, 374, 375, 380, 381, 392, 398, 406, 411, 423, 426, 460, 472, 472, 484, 525, 536, 541, 557, 593, 598, 618, 618, 647, 665, 670, 672]}, "dispersion_cm-1": {"(ζ, 0, 0)": {"ζ = 0": [0, 0, 0, 81, 97, 100, 118, 123, 138, 141, 142, 146, 147, 154, 158, 160, 168, 175, 224, 238, 261, 271, 275, 297, 302, 306, 308, 314, 321, 330, 333, 335, 350, 354, 368, 378, 380, 389, 395, 402, 409, 410, 422, 429, 455, 456, 473, 479, 554, 560, 564, 570, 574, 579, 593, 609, 614, 657, 664, 693], "ζ = 1/4*": [46, 56, 82, 84, 95, 96, 114, 120, 124, 126, 133, 145, 149, 153, 159, 162, 169, 171, 222, 222, 245, 260, 274, 289, 298, 299, 305, 312, 326, 328, 340, 347, 352, 356, 366, 377, 380, 388, 389, 402, 403, 416, 419, 426, 458, 459, 473, 476, 540, 541, 554, 565, 583, 592, 601, 609, 637, 655, 664, 688], "ζ = 1/2": [82, 88, 88, 97, 99, 101, 105, 105, 118, 120, 121, 133, 153, 157, 168, 170, 174, 181, 204, 212, 229, 269, 281, 286, 289, 297, 304, 309, 312, 313, 341, 352, 360, 363, 374, 375, 380, 381, 392, 398, 406, 411, 423, 426, 460, 472, 472, 484, 525, 536, 541, 557, 593, 598, 618, 618, 647, 665, 670, 672]}, "(0, ζ, 0)": {"ζ = 0": [0, 0, 0, 81, 97, 100, 119, 123, 138, 141, 144, 145, 147, 147, 154, 158, 160, 186, 224, 238, 261, 271, 276, 294, 297, 308, 313, 313, 318, 330, 334, 338, 350, 354, 355, 378, 389, 395, 400, 409, 409, 410, 423, 429, 447, 455, 457, 480, 554, 564, 570, 571, 579, 593, 595, 608, 609, 637, 664, 693], "ζ = 1/4*": [47, 47, 70, 86, 97, 104, 115, 122, 129, 132, 136, 142, 142, 148, 155, 156, 166, 174, 226, 230, 253, 257, 276, 288, 293, 310, 311, 313, 319, 326, 330, 331, 353, 357, 366, 372, 386, 392, 398, 406, 409, 411, 424, 430, 452, 455, 469, 479, 543, 543, 560, 575, 595, 601, 602, 609, 613, 629, 669, 691], "ζ = 1/2": [81, 81, 84, 84, 106, 106, 118, 118, 123, 123, 128, 128, 138, 138, 164, 164, 167, 167, 222, 222, 248, 248, 280, 280, 294, 294, 306, 306, 321, 321, 332, 332, 358, 358, 374, 374, 385, 385, 403, 403, 405, 405, 428, 428, 458, 458, 476, 476, 531, 531, 569, 569, 599, 599, 613, 613, 619, 619, 681, 681]}, "(0, 0, ζ)": {"ζ = 0": [0, 0, 0, 81, 97, 100, 118, 124, 138, 141, 142, 147, 147, 150, 154, 160, 168, 176, 224, 238, 261, 271, 275, 297, 301, 302, 308, 315, 324, 330, 333, 346, 350, 354, 358, 378, 380, 389, 395, 402, 409, 410, 422, 429, 454, 455, 469, 479, 554, 560, 564, 570, 574, 579, 593, 609, 614, 654, 664, 693], "ζ = 1/4*": [28, 35, 62, 78, 89, 100, 117, 125, 131, 137, 138, 146, 150, 151, 154, 158, 170, 178, 226, 236, 251, 263, 286, 294, 299, 302, 305, 314, 322, 327, 339, 344, 348, 353, 364, 377, 383, 391, 391, 405, 406, 408, 424, 430, 454, 455, 468, 476, 554, 559, 565, 570, 573, 580, 586, 592, 637, 648, 665, 690], "ζ = 1/2": [55, 55, 67, 67, 107, 107, 115, 115, 125, 125, 144, 144, 149, 149, 155, 155, 176, 176, 232, 232, 251, 251, 291, 291, 300, 300, 304, 304, 326, 326, 343, 343, 349, 349, 373, 373, 388, 388, 398, 398, 406, 406, 428, 428, 454, 454, 470, 470, 556, 556, 569, 569, 574, 574, 586, 586, 645, 645, 678, 678]}}, "density_of_states": {"bin_width_cm-1": 40, "percent_of_modes": [0, 3, 10, 12, 5, 5, 4, 9, 9, 9, 8, 6, 0, 4, 7, 5, 4, 1]}, "mean_frequency_cm-1": 334, "mean_frequency_by_element_cm-1": {"Nd": 133, "Mg": 348, "Ir": 193, "O": 422}, "debye_temperature_of_the_mean_frequency_K": 640, "widest_gap_cm-1": 36, "branch_groups": [{"branches": 18, "range_cm-1": [0, 186], "kinetic_energy_percent": {"Nd": 61, "Ir": 27, "O": 10}}, {"branches": 26, "range_cm-1": [204, 433], "kinetic_energy_percent": {"O": 74, "Mg": 20}}, {"branches": 4, "range_cm-1": [447, 489], "kinetic_energy_percent": {"O": 89}}, {"branches": 12, "range_cm-1": [525, 693], "kinetic_energy_percent": {"O": 95}}], "zero_point_energy_meV_per_atom": 62.0, "vibrational_free_energy_meV_per_atom": {"50 K": 62, "100 K": 60, "200 K": 50, "298 K": 33, "600 K": -58, "1000 K": -234}, "vibrational_entropy_J_per_K_mol_atoms": {"50 K": 1.5, "100 K": 5.3, "200 K": 13.5, "298 K": 20.6, "600 K": 35.9, "1000 K": 48.1}, "isochoric_heat_capacity_J_per_K_mol_atoms": {"50 K": 3.3, "100 K": 8.2, "200 K": 15.8, "298 K": 19.6, "600 K": 23.4, "1000 K": 24.3}, "isochoric_specific_heat_at_298_K_J_per_g_K": 0.327, "mean_on_site_force_constant_N_per_m": {"Nd": 192, "Mg": 183, "Ir": 621, "O": 188}, "rms_displacement_along_one_axis_at_298_K_Å": {"Nd": 0.071, "Mg": 0.069, "Ir": 0.053, "O": 0.08}, "rms_displacement_along_one_axis_at_0_K_Å": {"Nd": 0.033, "Mg": 0.047, "Ir": 0.025, "O": 0.055}, "rms_displacement_by_axis_at_298_K_Å": {"Nd": {"a": 0.075, "b": 0.069, "c": 0.072}, "Mg": {"a": 0.072, "b": 0.07, "c": 0.07}, "Ir": {"a": 0.055, "b": 0.053, "c": 0.053}, "O": {"a": 0.081, "b": 0.08, "c": 0.08}}}, "ground_state": {"method": "r²SCAN", "program": "our DFT code", "energy_above_hull_meV_per_atom": 0, "magnetic_order_without_4f_moments": "antiferromagnetic", "kind_of_order_is_decided_in_this_method": false}, "notes_on_the_results": {"notes": ["The optical frequencies at Γ are without the shift of the longitudinal modes, which takes none above the highest.", "The zone's boundary is listed only where a wave doubles the cell. The softest mode there has 56% of its kinetic energy on Nd, 27% on Ir and 14% on O, and moves the atoms mostly along a. Nd moves furthest.", "The forces are those of its calculated antiferromagnetic order at 0 K.", "The remaining notes are on the crystal's structure and ground state.", "The magnetic order is undecided, since the lowest states are too close to rank with confidence.", "The gap depends on the order: in r²SCAN and on the same k-points, another state, with a net moment of 1.0 μB per formula unit, has a gap that is 0.16 eV narrower.", "The ground state's band edges weren't searched for again with spin–orbit coupling, so its gap with that may be too wide.", "Without a U, the gap in r²SCAN of a compound with moments on an open d shell can be several times too narrow.", "Spin–orbit coupling takes the ground state's largest spin moment from 0.45 to 0.27 μB, as VASP has it in r²SCAN."]}, "run_times": {"this_property": ["Our DFT code, r²SCAN single point, 145 runs (spin-polarised): from 90 s (40 atoms, 128 k-points) to 7.9 min (80 atoms, 64 k-points) on 16 vCPUs (AMD EPYC), summing to 12 h.", "Our DFT code, PBEsol+U single point, 4 runs (40 atoms, spin-polarised): from 19 s (24 k-points) to 47 s (96 k-points) on 16 vCPUs (AMD EPYC), summing to 2.2 min.", "Our DFT code, PBEsol+U search for the lowest filling of the orbitals (40 atoms, 9 k-points, spin-polarised, light settings): 3.5 min on 4 vCPUs (AMD EPYC).", "Our DFT code, PBEsol+U relaxation (40 atoms, 45 k-points, spin-polarised, 7 steps): 2.0 min on 16 vCPUs (AMD EPYC).", "Our DFT code, PBEsol+U single point with band energies, 3 runs (40 atoms, 96 k-points, spin-polarised): from 46 s (bands at 8 k-points) to 2.1 min (bands at 115 k-points) on 16 vCPUs (AMD EPYC), summing to 3.6 min.", "Our DFT code, PBEsol+U DFPT permittivity and Born charges with their ground state (40 atoms, 96 k-points, 384-point k-mesh for the field's response in a reduced basis, spin-polarised): 19 min on 32 vCPUs (Intel Xeon).", "phonopy, phonon spectrum and thermal properties from given force constants (20 atoms): 4 s on 4 vCPUs (AMD EPYC).", "phonopy, phonon density of states from given force constants (20 atoms): 2 s on 4 vCPUs (AMD EPYC).", "phonopy, phonon dispersion from given force constants (20 atoms): 1 s on 4 vCPUs (AMD EPYC).", "Together these used 210 vCPU-hours."]}}